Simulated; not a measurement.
{"formula": "MgZr2Se4", "space_group": "P2/m", "property": "Bader charges", "method": {"name": "r²SCAN, with Bader's analysis of the density", "program": "our DFT code", "known_error": "In our tests on over 100 crystals, our DFT code's and VASP's mean charges of an element differed by 0.01 e in the median, and by about 0.3 e at most, in perchlorates, where our DFT code's match a calculation with all the electrons."}, "notes": ["Sites are numbered by element in the order of the structure's list, and are given only where an element's atoms differ by 0.05 e or more.", "A Bader charge is not an oxidation state: in a salt it's usually smaller, and in an alloy it also counts how the atoms share the space.", "Our own script averages the atoms' charges, and gives any maximum of the density on a bond between two like atoms of a non-metal or metalloid to those atoms.", "Electrons between the atoms, as in an electride, count as an atom's unless the density has a maximum there."], "values": {"mean_charges_e": {"Mg": 1.68, "Zr": 1.8, "Se": -1.32}, "charges_of_unlike_sites_e": {"Zr1": 1.75, "Zr2": 1.84, "Se1": -1.25, "Se2": -1.39}, "mean_basin_volumes_Å3": {"Mg": 5.9, "Zr": 14.3, "Se": 31.4}}, "structure": {"cell": {"a": 6.455, "b": 3.773, "c": 6.585, "beta": 90.92}, "sites": [["Mg", "1a", 0, 0, 0], ["Zr", "1c", 0, 0, 0.5], ["Zr", "1h", 0.5, 0.5, 0.5], ["Se", "2m", 0.3336, 0, 0.2519], ["Se", "2n", 0.172, 0.5, 0.7581]], "relaxed_in": "r²SCAN", "starting_structure": "a calculated one from the Alexandria database"}, "ground_state": {"method": "r²SCAN", "program": "our DFT code", "energy_above_hull_meV_per_atom": 54, "magnetic_order": "none"}, "run_times": {"this_property": ["Our DFT code, r²SCAN single point with Bader charges (7 atoms, 560 k-points): 12 s on 16 vCPUs (AMD EPYC)."]}}